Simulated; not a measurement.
{"formula": "Li5AlSi2O8", "space_group": "C2", "property": "electric field gradients and quadrupole couplings", "method": {"name": "r²SCAN", "program": "dft", "known_error": "In our tests on 74 crystals, 83 quadrupole couplings of various elements lay typically 10% from the measured ones, and within 25% four times in five, though small ones can be far off."}, "notes": ["The gradients are for atoms at rest. Vzz is the tensor's principal value of largest size. A coupling is the size of eQVzz/h, for the isotope's tabulated quadrupole moment Q (Stone, IAEA, INDC(NDS)-0833, 2021). A site's number counts its element's sites in the structure's order.", "The remaining notes are on the crystal's structure and ground state.", "The gap in r²SCAN is typically 20 to 30% too narrow, by our tests."], "caution": "Some of these results are doubtful; see the notes after them.", "values": {"sites": {"Li1": {"Vzz_1e21_V_per_m2": 0.08, "asymmetry": 0.96, "isotope": "7Li", "quadrupole_coupling_size_MHz": 0.077, "highest_NQR_line_MHz": 0.044}, "Li2": {"Vzz_1e21_V_per_m2": 0.047, "asymmetry": 0.53, "isotope": "7Li", "quadrupole_coupling_size_MHz": 0.046, "highest_NQR_line_MHz": 0.024}, "Li3": {"Vzz_1e21_V_per_m2": -0.22, "asymmetry": 0.96, "isotope": "7Li", "quadrupole_coupling_size_MHz": 0.214, "highest_NQR_line_MHz": 0.122}, "Li4": {"Vzz_1e21_V_per_m2": 0.29, "asymmetry": 0.76, "isotope": "7Li", "quadrupole_coupling_size_MHz": 0.277, "highest_NQR_line_MHz": 0.151}, "Al": {"Vzz_1e21_V_per_m2": 1.16, "asymmetry": 0.22, "Vzz_axis": "at 69° to its shortest bond (to O)", "isotope": "27Al", "quadrupole_coupling_size_MHz": 4.11, "highest_NQR_line_MHz": 1.22}, "Si": {"Vzz_1e21_V_per_m2": -3.76, "asymmetry": 0.63}, "O1": {"Vzz_1e21_V_per_m2": 4.42, "asymmetry": 0.28, "isotope": "17O", "quadrupole_coupling_size_MHz": 2.73, "highest_NQR_line_MHz": 0.808}, "O2": {"Vzz_1e21_V_per_m2": 5.71, "asymmetry": 0.37, "isotope": "17O", "quadrupole_coupling_size_MHz": 3.53, "highest_NQR_line_MHz": 1.03}, "O3": {"Vzz_1e21_V_per_m2": 5.38, "asymmetry": 0.69, "isotope": "17O", "quadrupole_coupling_size_MHz": 3.33, "highest_NQR_line_MHz": 0.927}, "O4": {"Vzz_1e21_V_per_m2": 4.56, "asymmetry": 0.32, "isotope": "17O", "quadrupole_coupling_size_MHz": 2.82, "highest_NQR_line_MHz": 0.83}}}, "structure": {"cell": {"a": 7.199, "b": 7.23, "c": 6.228, "beta": 90.14}, "sites": [["Li", "2a", 0, 0, 0], ["Li", "2a", 0, 0.3551, 0], ["Li", "2b", 0, 0.3668, 0.5], ["Li", "4c", 0.1917, 0.6501, 0.761], ["Al", "2b", 0, 0.9964, 0.5], ["Si", "4c", 0.1757, 0.6673, 0.2468], ["O", "4c", 0.0273, 0.5021, 0.2517], ["O", "4c", 0.0492, 0.8607, 0.2744], ["O", "4c", 0.1862, 0.153, 0.5376], ["O", "4c", 0.2003, 0.1762, 0.9657]], "relaxed_in": "r²SCAN", "starting_structure": "a calculated one from the Materials Project"}, "ground_state": {"method": "r²SCAN", "program": "dft", "energy_above_hull_meV_per_atom": 17, "magnetic_order": "none"}, "notes_on_the_results": {"notes": ["By Löwdin's projections, Al's p orbital along the axis of Vzz holds 0.38 electrons, and the two across it 0.42 each on average. These counts move charge from anions to cations, so they compare only between sites with like neighbours, and to about 0.03 electron. In our tests an imbalance of under 0.2 electron followed the gradient poorly.", "Where the asymmetry is near 1, Vzz's sign and axis say little."]}, "run_times": {"this_property": ["r²SCAN single point with electric field gradients (16 atoms, 240 k-points): 6 s on 16 vCPUs (Intel Xeon).", "r²SCAN single point (16 atoms, 240 k-points): 25 s on 16 vCPUs (Intel Xeon).", "Together these used 8.3 vCPU-minutes."]}}